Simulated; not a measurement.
{"formula": "Zr2CoNiSb2", "space_group": "I-42d", "property": "relaxed structure and formation energy", "method": {"name": "r²SCAN", "program": "dft", "known_error": "On compounds other than oxides and halides in our tests, it missed measured formation enthalpies by 0.06 eV per atom and volumes by 1.6% on average. Its competing phases and elements may have used any of our builds. Put on one zero, their energies agreed within 0.13 meV per atom in nine of ten, but about one magnetic run in fifty ended in another state."}, "notes": ["A learned potential took the relaxation's first steps, and DFT finished it. No distortion of lower symmetry was looked for, except any that an order of spins or orbitals brings, so the crystal may be unstable against one.", "The values with spin–orbit coupling rest on a further run, with no atom moved. All the others leave it out.", "The hull is built from a list of measured and predicted phases of these elements, in the same method. Most of those were relaxed by a learned potential and then loosely by DFT, which in a few left the potential's cell as it was.", "In our tests the cohesive energies of 22 transition metals missed by 0.4 eV per atom on average, and a compound carries its elements' errors in proportion.", "The states at the Fermi level are averaged over about 0.1 eV.", "Our list of phases has no other structure of this formula, so none was compared.", "r²SCAN puts the magnetic metals Cr, Fe and Co too low in energy beside many of their compounds, so one that has been made can seem unstable, most of all where that element is among its competing phases. In our tests, the formation energies of CoSb, Co₂P, Zr₂Co, HfCo₂, FeGe, FeSi and Cr₃Si lay about 0.1 to 0.2 eV per atom above measured ones, but those of Pt's alloys with Cr or Fe (CrPt₃, FePt, FePt₃ and Fe₃Pt) lay about as far below."], "values": {"formation_energy_eV_per_atom": -0.723, "energy_above_hull_meV_per_atom": 23, "cohesive_energy_eV_per_atom": 5.03, "band_gap_eV": 0.0, "states_at_fermi_level_per_eV_per_atom": 0.49, "unenhanced_sommerfeld_coefficient_mJ_per_K2_per_mol_of_atoms": 1.15, "density_g_per_cm3": 7.99, "volume_Å3_per_atom": 18.82, "magnetic_order": "none", "formation_energy_with_spin_orbit_eV_per_atom": -0.72, "band_gap_with_spin_orbit_eV": 0.0, "states_at_fermi_level_with_spin_orbit_per_eV_per_atom": 0.49, "dimensions_of_bonding": 3, "is_polar": false, "nearest_neighbours_Å": {"Zr–Co": 2.62, "Ni–Sb": 2.64}, "neighbours": {"Zr": "2 Co at 2.62 Å, 2 Ni at 2.65 Å and 6 Sb at 3.02 to 3.07 Å", "Co": "4 Zr at 2.62 Å and 4 Sb at 2.64 Å", "Ni": "4 Sb at 2.64 Å and 4 Zr at 2.65 Å", "Sb": "2 Ni at 2.64 Å, 2 Co at 2.64 Å and 6 Zr at 3.02 to 3.07 Å"}, "lowest_mixture_of_other_formulas": [{"formula": "ZrCoSb", "space_group": "F-43m", "share_of_atoms": 0.5, "formation_energy_eV_per_atom": -0.765, "structure_is_from": "OQMD"}, {"formula": "Zr3Ni4Sb4", "space_group": "I-42m", "share_of_atoms": 0.358, "formation_energy_eV_per_atom": -0.731, "structure_is_from": "OQMD"}, {"formula": "Zr5NiSb3", "space_group": "P6_3/mcm", "share_of_atoms": 0.11, "formation_energy_eV_per_atom": -0.797, "structure_is_from": "the Materials Project"}, {"formula": "ZrNi3", "space_group": "P6_3/mmc", "share_of_atoms": 0.033, "formation_energy_eV_per_atom": -0.441, "structure_is_from": "the Materials Project"}], "energy_above_that_mixture_meV_per_atom": 23}, "structure": {"cell": {"a": 6.091, "c": 12.174}, "sites": [["Zr", "8d", 0.2451, 0.25, 0.125], ["Co", "4a", 0, 0, 0], ["Ni", "4b", 0, 0, 0.5], ["Sb", "8d", 0.7496, 0.25, 0.125]], "relaxed_in": "r²SCAN", "before_relaxation": {"source": "a guess, made by putting other elements into another crystal's structure, and relaxing or resizing it with learned potentials", "space_group": "I-42d", "cell": {"a": 6.085, "c": 12.154}, "sites": [["Zr", "8d", 0.2436, 0.25, 0.125], ["Co", "4a", 0, 0, 0], ["Ni", "4b", 0, 0, 0.5], ["Sb", "8d", 0.7481, 0.25, 0.125]]}}, "notes_on_the_results": {"notes": ["The formation energy is relative to ω-Zr (lower in r²SCAN than its usual form), ferromagnetic fcc Co (lower in r²SCAN than its usual form), ferromagnetic fcc Ni and rhombohedral Sb.", "The relaxed crystal is itself among the listed phases, one built by analogy with a form of Zr₂FeNiSb₂.", "No lower state came from starting with parallel or opposed spins."]}, "run_times": {"relaxation_and_ground_state": ["The learned potential PET-OMat, first guess at the structure, which DFT may not use (12 atoms): 8 s on 4 vCPUs (Intel Xeon).", "r²SCAN single point, 8 runs (12 atoms): from 11 s (128 k-points, light settings) to 32 s (147 k-points, spin-polarised, light settings) on 4 vCPUs (AMD EPYC), summing to 3.1 min.", "r²SCAN single point, 4 runs (24 atoms, 64 k-points, spin-polarised, light settings): 26 to 44 s each on 16 vCPUs (AMD EPYC), summing to 2.4 min.", "r²SCAN relaxation (12 atoms, 200 k-points, 5 steps): 15 s on 16 vCPUs (AMD EPYC).", "r²SCAN single point with band energies (12 atoms, 200 k-points, bands at 112 k-points): 19 s on 16 vCPUs (AMD EPYC).", "r²SCAN single point with density of states (12 atoms, 75 k-points, 600-point k-mesh for the density of states): 23 s on 4 vCPUs (AMD EPYC).", "r²SCAN+SOC single point with density of states (12 atoms, 75 k-points, 600-point k-mesh for the density of states): 31 s on 16 vCPUs (AMD EPYC).", "Together these used 70 vCPU-minutes."]}}